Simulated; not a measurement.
{"formula": "Ba2CaFeO6", "space_group": "Fm-3m", "property": "electric field gradients and quadrupole couplings", "method": {"name": "r²SCAN+U (U = 2.5 eV on Fe)", "program": "dft", "known_error": "In our tests on 74 crystals, none a known magnet or with a U, 83 quadrupole couplings lay typically 10% from the measured ones, but small ones can be far off, and in four salts with nearly degenerate d orbitals Fe's Mössbauer splittings were mostly 1.6 to 3 times too large."}, "notes": ["The gradients are for atoms at rest. Vzz is the tensor's principal value of largest size. A coupling is the size of eQVzz/h, for the isotope's tabulated quadrupole moment Q (Stone, IAEA, INDC(NDS)-0833, 2021).", "The gradients are those of the magnetic state, whose order, uneven filling of the orbitals or slight distortion can give a site a gradient or an asymmetry that the structure's symmetry forbids. Where it makes a site's atoms differ, the largest is given. An NQR line leaves out the hyperfine field of that order, which would split it.", "The remaining notes are on the crystal's structure and ground state.", "r²SCAN+U can choose the wrong magnetic order, or give one to a crystal that really has none."], "caution": "The crystal's structure or ground state is in some doubt; see the notes after the results.", "structure": {"cell": {"a": 8.237}, "sites": [["Ba", "8c", 0.25, 0.25, 0.25], ["Ca", "4a", 0, 0, 0], ["Fe", "4b", 0.5, 0.5, 0.5], ["O", "24e", 0.2753, 0, 0]], "relaxed_in": "r²SCAN+U (U = 2.5 eV on Fe)", "starting_structure": "a calculated one from the Open Quantum Materials Database"}, "values": {"sites": {"Ba": {"Vzz_1e21_V_per_m2": 0.0}, "Ca": {"Vzz_1e21_V_per_m2": 0.0}, "Fe": {"Vzz_1e21_V_per_m2": 0.0}, "O": {"Vzz_1e21_V_per_m2": 6.72, "asymmetry": 0.0, "Vzz_axis": "along ⟨100⟩ (towards a neighbouring Fe)", "isotope": "17O", "quadrupole_coupling_size_MHz": 4.16, "highest_NQR_line_MHz": 1.25}}}, "ground_state": {"method": "r²SCAN+U", "program": "dft", "energy_above_hull_meV_per_atom": 76, "magnetic_order": "ferromagnetic"}, "notes_on_the_results": {"notes": ["Among the atoms of O, Vzz lies along 3 different directions.", "By Löwdin's projections, O's p orbital along the axis of Vzz holds 1.52 electrons, and the two across it 1.68 each on average. These counts move charge from anions to cations, so they compare only between sites with like neighbours, and to about 0.03 electron. In our tests an imbalance of under 0.2 electron followed the gradient poorly.", "The remaining notes are on the crystal's structure and ground state.", "The Fe ions lie on a symmetry axis and, by a rough count from the net moment, may have their d level partly filled. Uniform strains that split it led to no clearly lower state, but no run started from a Jahn–Teller distortion that alternates from ion to ion. So r²SCAN+U could have missed a gap that needs such a distortion, or an order of the orbitals or charges.", "The electrons with a U may settle in several states, and this is the lowest that a search found in this cell.", "The crystal comes out as a metal with its U, which suits insulators: a U favours moments, and an order of charges or orbitals that would open a gap can be missed."]}, "run_times": {"this_property": ["r²SCAN+U single point with electric field gradients, 2 runs (10 atoms, spin-polarised): 12 s (11×11×11 k-mesh) and 24 s (14×14×14 k-mesh) on 16 vCPUs.", "r²SCAN+U single point (10 atoms, 1,024 k-points, spin-polarised): 33 s on 4 vCPUs (AMD EPYC).", "Together these used 12 vCPU-minutes."]}}